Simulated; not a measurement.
{"formula": "KHTeO3", "space_group": "P-1", "property": "refractive index and optical absorption", "method": {"name": "r²SCAN by independent particles, moved to HSE06's gap, without excitons, local fields, phonons or spin–orbit coupling", "program": "dft", "known_error": "In our tests on 54 crystals with direct gaps over 1.2 eV, it missed the refractive index measured below the gap by 3% on average, while Abbe numbers were about a quarter too high, and absorption near the edge was often only half the measured."}, "notes": ["Local fields, which are strong in a molecule or a molecular ion, would lower the index most along its bonds, and can halve the birefringence. If p, d or f levels of Te form a band edge, spin–orbit coupling mixes them, which can brighten a weak or forbidden transition, though not one that parity forbids, and can shrink the spread between polarisations.", "Coordinates of k are in the reciprocal axes of the conventional cell.", "The remaining notes are on the crystal's structure and ground state.", "The gap in r²SCAN is typically 20 to 30% too narrow, by our tests."], "caution": "The crystal's structure or ground state is in some doubt; see the notes after the results.", "structure": {"cell": {"a": 5.624, "b": 6.772, "c": 6.655, "alpha": 118.25, "beta": 115.81, "gamma": 80.6}, "sites": [["K", "2i", 0.0673, 0.313, 0.2099], ["H", "2i", 0.4462, 0.597, 0.8504], ["Te", "2i", 0.3579, 0.0959, 0.6993], ["O", "2i", 0.2616, 0.3604, 0.6749], ["O", "2i", 0.2923, 0.9268, 0.2758], ["O", "2i", 0.4783, 0.247, 0.0711]], "relaxed_in": "r²SCAN", "starting_structure": "a calculated one from the Alexandria database"}, "values": {"refractive_index_at_long_wavelengths": 1.74, "electronic_permittivity": 3.04, "refractive_index_at_589_nm": 1.78, "refractive_index_at_589_nm_by_polarisation": {"at 38° from b": 1.7, "at 53° from b": 1.8, "at 37° from c": 1.83}, "birefringence_at_long_wavelengths": 0.115, "birefringence_at_589_nm": 0.128, "abbe_number": 31, "onset_of_direct_absorption_at_1_per_μm_eV": 4.91, "onset_above_band_gap_eV": 0.31, "onset_of_direct_absorption_at_10_per_μm_eV": 5.36, "direct_absorption_at_589_nm_per_μm": 0, "efficiency_of_an_ideal_solar_cell_0.5_μm_thick_by_direct_absorption_percent": 0.0}, "ground_state": {"method": "r²SCAN", "program": "dft", "energy_above_hull_meV_per_atom": 9, "magnetic_order": "none"}, "notes_on_the_results": {"notes": ["Every transition is moved up by 0.84 eV, which makes the least direct gap 4.85 eV, as in HSE06. The band gap in HSE06 is 4.60 eV, and without phonons nothing is absorbed between the two.", "The transition across r²SCAN's least direct gap, at the zone-boundary point k = (0.5, 0.5, −0.5), is forbidden or nearly so: its Kane energy 2|p|²/m is under 0.01 eV. The first transition at that point whose mean Kane energy is 1 eV or more lies 0.44 eV higher.", "Some polarisation reaches 1 per μm at 4.87 eV, and at 5.42 eV all of them do, a spread of 0.55 eV. The first polarisation lies nearly perpendicular to the bc plane and the last at 32° from b, 80° apart.", "Up to 12 eV, the mean ε₂, smoothed by 0.1 eV, has peaks of 3.8 at 7.2 eV and 2.5 at 9.1 eV.", "The onsets share the error of HSE06's gap. In our tests on crystals other than halides to which it gave 4 to 6 eV, HSE06 missed 14 measured band gaps by 0.4 eV on average, nearly always too narrow, and 28 edges of absorption by as much, either way.", "The remaining notes are on the crystal's structure and ground state.", "The crystal's relaxation moved far from the starting structure."]}, "run_times": {"this_property": ["HSE06 single point with band energies (12 atoms, 36 k-points, bands at 5 k-points): 7 s on 16 vCPUs (AMD EPYC).", "r²SCAN single point with independent-particle optics (12 atoms, 100 k-points, 86 bands, k·p interpolation between the k-points): 55 s on 4 vCPUs (Intel Xeon).", "r²SCAN single point with independent-particle optics (12 atoms, 100 k-points, 1 k-point for the optics, 23 empty bands): 25 s on 4 vCPUs (Intel Xeon).", "Together these used 7.2 vCPU-minutes."]}}